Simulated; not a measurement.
{"material": "amorphous In₆₄W₂₀Zn₁₆ oxide", "family": "amorphous oxide semiconductors", "design": {"base": "In", "second": "Zn", "second_percent": 16, "third": "W", "third_percent": 20, "fourth": null, "fourth_percent": 0}, "nominal_atomic_percent": {"In": 23.53, "O": 63.24, "W": 7.35, "Zn": 5.88}, "method": "One cell of this glass, which learned potentials quenched from the melt and DFT then relaxed. One cell's values scatter about the glass's. Springs kept the hot anions from pairing. So fast a quench leaves more disorder than a real glass has, and the composition may really crystallise or unmix. VASP then calculated the cells in r²SCAN+rVV10 at one k-point, without spin. A cell counts as relaxed if no force is over 0.15 eV/Å. A learned potential proposes how the ions follow a strain or a field, and directions in which it slides are pinned. That can leave one cell's modulus a fifth too high. The moduli are Voigt's averages, an upper bound. Neighbours are counted within 1.32 times the cation's usual distance to its three nearest anions, and their means are over the cations. The mean bond length averages each kind of bond's median. The formation energy is from the elements' crystals and molecules, whose runs had their own cutoff and k-meshes, with no correction. The electrons' responses are plain r²SCAN's. ε∞ is from our DFT code, by perturbation theory on a 3×3×3 mesh, with the cells as VASP had relaxed them. The ions' part of κ is VASP's, with Born charges from a finite field at one k-point. The spectrum is VASP's, of independent electrons on a 3×3×3 mesh, with the empty bands raised by HSE06's shift. Tauc's line is fitted where α is 30,000 to 200,000 per cm, and no gap is given where it ends well below the cells' lowest transitions. The index is at 633 nm, from our DFT code's ε∞, with that spectrum's dispersion.", "check_against_measurements": {"summary": "Against measurements on dense films and bulk glasses of oxides and oxynitrides, this method's mean error, and its root-mean-square error in a change, were: density 1% low and 5% (45 cases); Young's modulus 18% low and 21% (29 cases); index 1% high and 3% (34 cases); dielectric constant κ 3% low and 37% (76 cases); Tauc gap 13% low and 23% (31 cases, and 1 with no value). Over amorphous materials of all sorts, they were 1% high and 2% for 50 bond lengths, and 1% high and 13% for 53 coordination numbers. No formation energy or thermal conductivity was compared. Those cases had ε∞ from VASP's finite field at one k-point, so the index and κ with our DFT code's ε∞ haven't been compared with measurements.", "properties": {"density": {"bar": "met", "least_change_taken_as_resolved": "12%"}, "Young's modulus": {"bar": "missed, with an error in a change of 21% (23% among films), against a bar of 11% and 64% for predicting no change", "least_change_taken_as_resolved": "26%"}, "refractive index": {"bar": "missed, with an error in a change of 4.1% among films, against a bar of 3.5% and 19% for predicting no change", "least_change_taken_as_resolved": "7%"}, "dielectric constant κ": {"bar": "missed, with an error in a change of 37% (45% among films), against a bar of 15% and 90% for predicting no change", "least_change_taken_as_resolved": "57%"}, "mean bond length": {"bar": "missed, with an error in a change of 2.7% among films, against a bar of 2% and 22% for predicting no change", "least_change_taken_as_resolved": "4%"}, "mean coordination number": {"bar": "missed, with an error in a change of 13% (15% among films), against a bar of 10% and 69% for predicting no change", "least_change_taken_as_resolved": "17%"}}}, "atoms_in_the_cell": {"In": 24, "O": 63, "W": 7, "Zn": 6}, "density_g_per_cm3": 6.943, "youngs_modulus_gpa": 104.365, "mean_coordination": 5.459, "mean_bond_length_angstrom": 2.087, "formation_energy_ev_per_atom": -1.909, "static_dielectric_constant": 18.44, "refractive_index": 2.159, "tauc_gap_ev": 3.089, "bulk_modulus_gpa": 102.846, "shear_modulus_gpa": 39.209, "electronic_dielectric_constant": 4.423, "hse06_gap_between_levels_at_gamma_ev": 3.094, "failures": [], "structure_from_the_learned_potential": {"cubic_cell_side_angstrom": 10.939, "positions_angstrom": {"In": [[10.938, 10.471, 8.031], [1.27, 4.109, 3.763], [1.709, 6.65, 8.506], [6.466, 4.541, 3.738], [8.066, 7.864, 8.165], [6.945, 7.792, 4.814], [1.142, 4.682, 0.236], [9.335, 2.788, 4.251], [9.797, 5.648, 5.419], [3.566, 4.513, 5.932], [5.087, 9.662, 9.388], [6.312, 1.56, 8.721], [9.036, 5.423, 1.901], [8.508, 10.493, 10.758], [3.793, 3.933, 9.08], [9.835, 8.77, 2.986], [6.711, 4.617, 10.231], [2.833, 9.954, 2.954], [4.478, 7.501, 7.151], [9.729, 2.373, 10.144], [0.814, 3.199, 7.484], [7.106, 4.704, 7.01], [0.149, 0.845, 1.744], [0.632, 0.566, 4.905]], "O": [[6.506, 9.736, 5.97], [7.905, 5.672, 8.766], [2.269, 0.504, 1.595], [3.69, 1.947, 10.192], [2.972, 2.982, 7.336], [8.281, 9.761, 1.818], [7.427, 5.857, 0.729], [8.93, 8.418, 9.98], [8.932, 9.693, 7.135], [4.966, 7.385, 5.201], [7.929, 3.435, 2.703], [3.358, 8.055, 9.317], [10.653, 7.41, 4.448], [1.562, 8.375, 0.356], [8.073, 6.75, 6.347], [1.914, 10.936, 9.101], [3.687, 10.115, 0.007], [6.796, 10.729, 9.704], [2.331, 8.395, 4.341], [3.64, 5.674, 7.749], [0.361, 8.595, 8.925], [7.654, 6.358, 3.415], [8.258, 4.127, 5.417], [0.228, 2.117, 3.427], [1.715, 4.454, 9.179], [5.578, 4.688, 5.598], [7.249, 0.65, 4.127], [10.09, 7.384, 1.374], [0.197, 6.388, 10.054], [2.342, 5.775, 4.745], [9.504, 0.852, 5.257], [4.963, 5.692, 2.697], [0.338, 6.551, 6.779], [2.912, 6.128, 0.248], [4.786, 4.327, 10.836], [10.586, 9.98, 0.428], [10.243, 4.824, 3.442], [0.141, 3.841, 5.643], [8.329, 9.339, 4.312], [4.783, 0.017, 3.295], [0.424, 10.186, 3.171], [2.697, 0.456, 4.526], [6.019, 8.148, 8.29], [6.062, 8.714, 2.913], [0.481, 9.525, 6.051], [9.982, 3.582, 8.461], [2.942, 3.005, 4.515], [9.604, 0.536, 9.195], [3.46, 8.181, 2.103], [4.64, 0.345, 8.111], [0.962, 1.789, 10.842], [6.465, 0.528, 1.442], [5.286, 7.81, 0.19], [2.45, 7.932, 6.925], [1.042, 1.096, 6.935], [5.872, 3.615, 8.355], [7.481, 1.187, 7.001], [2.149, 4.072, 1.873], [5.122, 1.767, 5.573], [9.213, 1.317, 0.991], [7.499, 2.655, 10.322], [5.049, 2.811, 2.921], [10.014, 4.267, 0.31]], "W": [[6.794, 10.396, 2.828], [1.141, 7.918, 5.589], [7.966, 10.764, 5.969], [2.549, 0.69, 10.635], [3.472, 7.799, 0.266], [10.775, 8.284, 10.72], [4.228, 1.67, 4.125]], "Zn": [[3.032, 0.991, 7.395], [9.677, 5.238, 9.436], [4.062, 4.293, 1.669], [7.452, 2.21, 1.32], [3.747, 6.86, 3.749], [6.254, 6.988, 1.789]]}}, "structure_relaxed_by_dft": {"cubic_cell_side_angstrom": 10.919, "positions_angstrom": {"In": [[10.907, 10.446, 8.011], [1.261, 4.086, 3.76], [1.697, 6.632, 8.492], [6.457, 4.546, 3.742], [8.068, 7.846, 8.14], [6.926, 7.78, 4.804], [1.137, 4.625, 0.239], [9.286, 2.747, 4.213], [9.771, 5.615, 5.4], [3.552, 4.506, 5.931], [5.092, 9.616, 9.38], [6.268, 1.553, 8.7], [9.017, 5.409, 1.895], [8.473, 10.487, 10.76], [3.784, 3.934, 9.065], [9.807, 8.745, 2.988], [6.709, 4.609, 10.207], [2.838, 9.932, 2.957], [4.461, 7.493, 7.139], [9.696, 2.368, 10.132], [0.807, 3.181, 7.476], [7.098, 4.686, 6.997], [0.158, 0.84, 1.735], [0.643, 0.56, 4.899]], "O": [[6.446, 9.789, 5.915], [7.895, 5.668, 8.745], [2.289, 0.521, 1.614], [3.734, 1.946, 10.164], [2.972, 2.969, 7.324], [8.266, 9.725, 1.817], [7.418, 5.864, 0.715], [8.908, 8.409, 9.962], [8.884, 9.675, 7.118], [4.947, 7.398, 5.189], [7.906, 3.447, 2.68], [3.359, 8.046, 9.283], [10.611, 7.385, 4.442], [1.568, 8.373, 0.344], [8.064, 6.734, 6.322], [1.893, 0.021, 9.111], [3.685, 10.101, 0.019], [6.788, 10.703, 9.662], [2.332, 8.381, 4.328], [3.628, 5.667, 7.749], [0.362, 8.566, 8.901], [7.673, 6.348, 3.419], [8.228, 4.092, 5.396], [0.225, 2.101, 3.424], [1.698, 4.425, 9.162], [5.562, 4.699, 5.599], [7.274, 0.712, 4.101], [10.085, 7.354, 1.38], [0.199, 6.372, 10.048], [2.324, 5.767, 4.736], [9.495, 0.847, 5.265], [4.971, 5.688, 2.692], [0.328, 6.528, 6.768], [2.897, 6.106, 0.228], [4.79, 4.331, 10.815], [10.567, 9.957, 0.434], [10.226, 4.797, 3.428], [0.146, 3.824, 5.637], [8.285, 9.354, 4.296], [4.806, 0.003, 3.317], [0.43, 10.161, 3.165], [2.721, 0.449, 4.546], [6.029, 8.123, 8.248], [6.065, 8.682, 2.907], [0.474, 9.508, 6.03], [9.947, 3.568, 8.443], [2.942, 2.992, 4.511], [9.593, 0.527, 9.2], [3.461, 8.154, 2.102], [4.625, 0.306, 8.084], [0.99, 1.833, 10.85], [6.465, 0.497, 1.423], [5.269, 7.828, 0.169], [2.432, 7.907, 6.906], [1.037, 1.09, 6.925], [5.855, 3.614, 8.335], [7.469, 1.234, 6.994], [2.157, 4.059, 1.883], [5.131, 1.785, 5.587], [9.196, 1.322, 1.01], [7.47, 2.638, 10.301], [5.063, 2.808, 2.917], [9.985, 4.254, 0.309]], "W": [[6.779, 10.378, 2.848], [1.133, 7.89, 5.568], [7.936, 10.778, 5.958], [2.57, 0.704, 10.627], [3.439, 7.791, 0.259], [10.735, 8.26, 10.695], [4.241, 1.672, 4.131]], "Zn": [[3.028, 0.97, 7.357], [9.661, 5.229, 9.414], [4.066, 4.291, 1.661], [7.412, 2.205, 1.325], [3.737, 6.847, 3.738], [6.236, 6.998, 1.755]]}}, "run_times": ["r²SCAN response to a field in our DFT code, 4 runs (100 to 104 atoms): 31 to 45 s each on one H100."]}